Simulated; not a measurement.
{"formula": "Ni5Cu2Zn", "space_group": "I4/mmm", "property": "orbital make-up of the electronic states", "method": {"name": "r²SCAN, with Löwdin's projections of the states", "program": "our DFT code", "known_error": "In our tests on 61 crystals, our DFT code and VASP agreed within 0.05 eV on a centre and 1 point on a share nine times in ten, but another choice of orbitals often changes a share by 10 to 60% of itself, and typically moves a centre by 0.1 eV, or by 0.3 for an early metal's d and 0.7 for a metal's p."}, "notes": ["Our DFT code projects the states on free atoms' orbitals, made orthogonal by Löwdin's method, and our own script averages over energy, so counts and shares are approximate.", "A shell's centre is the mean energy of the middle 80% of its filled states, over all its element's atoms, and its marks are the means around their 10% and 90% points. Its count includes its share of the bonds, so a formally empty shell has one too.", "In our tests against measurement (in arXiv:1505.05245 and arXiv:2007.11150), r²SCAN put the d states of Zn and Cd 1.6 to 3.2 eV too high.", "Energies are from the Fermi level, and states are counted down to −12 eV, or −17 for Zn 3d. A shell may have gaps between its marks, so its centre is a mean and needn't be a level. Weight in a distant band can pull a mark far out, and the centre too.", "Densities of states are of both spins, and are converged to about 5%, except beside narrow peaks and in dips. Those at the Fermi level are averaged over about 0.1 eV, so beside a steep edge they take in its tail.", "The rest of the states lies in shells that aren't named, such as most elements' outer s, or in no orbital, as between the atoms. Most metals' empty p shells aren't projected on, so their neighbours' counts and shares take in part of that weight.", "The remaining notes are on the crystal's structure and ground state.", "r²SCAN can give a metal moments that are too large, or that the real one lacks, and can choose the wrong order."], "caution": "The crystal's structure or ground state is in some doubt; see the notes after the results.", "structure": {"cell": {"a": 3.541, "c": 13.978}, "sites": [["Ni", "2a", 0, 0, 0], ["Ni", "8g", 0, 0.5, 0.1243], ["Cu", "4e", 0, 0, 0.2501], ["Zn", "2b", 0, 0, 0.5]], "relaxed_in": "r²SCAN", "starting_structure": "a calculated one from the Alexandria database"}, "values": {"filled_shells": {"Ni 3d": {"electrons_per_atom": 8.9, "centre_eV": -1.8, "lower_mark_eV": -3.7, "upper_mark_eV": -0.5}, "Cu 3d": {"electrons_per_atom": 9.7, "centre_eV": -2.98, "lower_mark_eV": -4.4, "upper_mark_eV": -1.3}, "Zn 3d": {"electrons_per_atom": 10.0, "centre_eV": -7.3, "lower_mark_eV": -7.5, "upper_mark_eV": -6.5}}, "states_at_the_fermi_level_per_eV_per_atom": 0.69, "mean_states_per_eV_per_atom_in_ranges_from_the_fermi_level": {"−1.5 to 0 eV": 2.02, "−0.3 to 0 eV": 0.88, "0 to 0.3 eV": 0.61, "0 to 1.5 eV": 0.44}, "shares_at_the_fermi_level_percent": {"Ni 3d": 73, "Cu 3d": 8, "the rest": 18}, "states_at_the_fermi_level_per_eV_per_atom_of_its_element": {"Ni 3d": 0.81, "Cu 3d": 0.23, "Zn 3d": 0.016}}, "ground_state": {"method": "r²SCAN", "program": "our DFT code", "energy_above_hull_meV_per_atom": 38, "magnetic_order": "ferromagnetic", "kind_of_order_is_decided_in_this_method": false}, "notes_on_the_results": {"notes": ["Within 1.5 eV of the Fermi level the density of states, per eV and atom and averaged over about 0.1 eV, is highest (2.98) at −1.00 eV. Within 1.5 eV of the Fermi level it is lowest (0.29) at the upper end of that range.", "The remaining notes are on the crystal's structure and ground state.", "The magnetic order is undecided, since the lowest states are too close to rank with confidence."]}, "run_times": {"this_property": ["Our DFT code, r²SCAN single point with density of states (8 atoms, 10×10×10 k-mesh, 19×19×19 k-mesh for the density of states, spin-polarised): 56 s on 16 vCPUs (AMD EPYC)."]}}